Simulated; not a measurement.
{"formula": "Ba2Ag4ZnGa3", "space_group": "P-4m2", "property": "electric field gradients and quadrupole couplings", "method": {"name": "r²SCAN", "program": "dft", "known_error": "In our tests on 74 crystals, 83 quadrupole couplings of various elements lay typically 10% from the measured ones, and within 25% four times in five, though small ones can be far off."}, "notes": ["The gradients are for atoms at rest. Vzz is the tensor's principal value of largest size. A coupling is the size of eQVzz/h, for the isotope's tabulated quadrupole moment Q (Stone, IAEA, INDC(NDS)-0833, 2021). A site's number counts its element's sites in the structure's order."], "caution": "Some of these results are doubtful; see the notes after them.", "values": {"sites": {"Ba": {"Vzz_1e21_V_per_m2": 2.45, "asymmetry": 0.51, "isotope": "137Ba", "quadrupole_coupling_size_MHz": 14.0, "highest_NQR_line_MHz": 7.3}, "Ag1": {"Vzz_1e21_V_per_m2": 8.63, "asymmetry": 0.0}, "Ag2": {"Vzz_1e21_V_per_m2": 7.09, "asymmetry": 0.0}, "Ag3": {"Vzz_1e21_V_per_m2": 5.46, "asymmetry": 0.38}, "Zn": {"Vzz_1e21_V_per_m2": 4.7, "asymmetry": 0.0, "isotope": "67Zn", "quadrupole_coupling_size_MHz": 13.9, "highest_NQR_line_MHz": 4.16}, "Ga1": {"Vzz_1e21_V_per_m2": -1.65, "asymmetry": 0.0, "Vzz_axis": "along c", "isotope": "69Ga", "quadrupole_coupling_size_MHz": 6.83, "highest_NQR_line_MHz": 3.41}, "Ga2": {"Vzz_1e21_V_per_m2": 0.33, "asymmetry": 0.08, "Vzz_axis": "at right angles to c", "isotope": "69Ga", "quadrupole_coupling_size_MHz": 1.38, "highest_NQR_line_MHz": 0.689}}}, "structure": {"cell": {"a": 4.746, "c": 10.386}, "sites": [["Ba", "2g", 0, 0.5, 0.2532], ["Ag", "1a", 0, 0, 0], ["Ag", "1b", 0.5, 0.5, 0], ["Ag", "2g", 0, 0.5, 0.6232], ["Zn", "1c", 0.5, 0.5, 0.5], ["Ga", "1d", 0, 0, 0.5], ["Ga", "2g", 0, 0.5, 0.8824]], "relaxed_in": "r²SCAN", "starting_structure": "a calculated one from the Alexandria database"}, "ground_state": {"method": "r²SCAN", "program": "dft", "energy_above_hull_meV_per_atom": 59, "magnetic_order": "none"}, "notes_on_the_results": {"notes": ["By Löwdin's projections, Ga1's p orbital along the axis of Vzz holds 0.82 electrons, and the two across it 0.88 each on average; Ga2's p orbital along the axis of Vzz holds 0.80 electrons, and the two across it 0.83 each on average. These counts move charge from anions to cations, so they compare only between sites with like neighbours, and to about 0.03 electron. In our tests an imbalance of under 0.2 electron followed the gradient poorly.", "At Ba, Ag1, Ag2, Ag3 and Zn, a coarser mesh of k-points may change the gradient by up to a quarter, or by 0.04 × 10²¹ V/m² where it is small."]}, "run_times": {"this_property": ["r²SCAN single point with electric field gradients (10 atoms, 1,690 k-points): 38 s on 16 vCPUs (AMD EPYC).", "r²SCAN single point with electric field gradients (10 atoms, 768 k-points): 59 s on 4 vCPUs (AMD EPYC).", "r²SCAN single point (10 atoms, 384 k-points): 50 s on 4 vCPUs (AMD EPYC).", "Together these used 17 vCPU-minutes."]}}